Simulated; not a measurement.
{"formula": "CdGe2O5", "space_group": "P-1", "property": "large polarons", "method": {"name": "r²SCAN, by Fröhlich's model and Feynman's solution of it, from the band masses, the Born charges and the vibrations at Γ", "program": "dft", "known_error": "In our tests on six simple semiconductors and halides, the electrons' coupling lay within 20% of the value that follows from measurements in five (listed by Devreese, arXiv:cond-mat/0004497) and was half of it in CuCl (whose measured phonon we took from memory), and holes, edges of d or f bands and compounds of Pb, Bi or Po weren't tested."}, "notes": ["Masses are in electron masses, at the polar phonons' energy from each band edge, and α is the Fröhlich coupling. The model leaves out short-range forces, which can trap a carrier whatever its α.", "Here k is in the reciprocal vectors of the cell that is given.", "The remaining notes are on the crystal's structure and ground state.", "The gap of an oxide of Zn, Cd, In or tetravalent Sn in r²SCAN is often half the real one."], "structure": {"cell": {"a": 5.347, "b": 5.537, "c": 6.925, "alpha": 105.39, "beta": 102.05, "gamma": 106.88}, "sites": [["Cd", "2i", 0.3384, 0.6894, 0.2326], ["Ge", "1a", 0, 0, 0], ["Ge", "1b", 0, 0, 0.5], ["Ge", "2i", 0.3136, 0.6802, 0.749], ["O", "2i", 0.0645, 0.6765, 0.8799], ["O", "2i", 0.0848, 0.9441, 0.2513], ["O", "2i", 0.2767, 0.3546, 0.6006], ["O", "2i", 0.2907, 0.8734, 0.5878], ["O", "2i", 0.3767, 0.2199, 0.0503]], "relaxed_in": "r²SCAN", "starting_structure": "a calculated one from the Materials Project"}, "values": {"electron_frohlich_coupling": 1.46, "electron_polaron_binding_meV": 90, "electron_polaron_mass_m_e": 0.35, "hole_frohlich_coupling": 6.88, "hole_polaron_binding_meV": null, "hole_polaron_mass_m_e": null, "mean_longitudinal_polar_phonon_meV": 60}, "ground_state": {"method": "r²SCAN", "program": "dft", "energy_above_hull_meV_per_atom": 7, "magnetic_order": "none"}, "notes_on_the_results": {"notes": ["ε∞ is 3.88 and ε₀ is 12.9, and 1/ε∞ − 1/ε₀, as a mean over directions, is 0.180. The longitudinal polar modes that screen most lie between 22 and 104 meV. One mean stands for them only roughly.", "Electrons, at Γ: the conductivity mass is 0.27, and α uses ⟨√m⟩² = 0.27. Summed over the polar modes, α is 1.46, and with a mean phonon of 60 meV the length √(ħ/2mω) is 15.4 Å. The polaron is bound by 89.7 meV, and its mass is 0.35.", "Holes, at the zone-boundary point k = (0.5, 0, 0): the conductivity mass is 5.6, and α uses ⟨√m⟩² = 6.0. Summed over the polar modes, α is 6.88, and with a mean phonon of 61 meV the length √(ħ/2mω) is 3.2 Å. The polaron is bound by 483 meV, and its mass is 110. With the band's anisotropy, the coupling adds to the polaron's mass, to first order, as α = 8.87 would in a round band. By direction and band, the masses run from about 2.2 to 18 or more, so one mass stands for them only roughly. The polaron's binding and mass count as no value, since so strongly coupled a carrier may well trap itself and hop, which a large polaron's model doesn't describe. Many carriers would lie further from the edge than the band was followed, so the conductivity mass and the polaron's mass are rough.", "Each band within 0.12 eV of an edge is calculated out to 0.4 Å⁻¹ from it, and interpolated smoothly between the calculated directions. The conductivity mass is from the carriers' mean squared speed in those bands, by Boltzmann's weights. Their kT is set to two fifths of the phonons' energy, so that a parabolic band's current would be carried at that energy.", "For the coupling and the range of masses, a band is taken as a parabola in each direction, which understates α and the polaron's mass where it flattens further out. Where it doesn't reach the phonons' energy, the parabola is fitted where it comes nearest to that, and is rough. In the coupling, a split-off band counts by its Boltzmann factor at 300 K, or is left out if it's over 0.04 eV away and flat in some direction. A polaron's mass is the conductivity mass times the factor that Feynman's whole solution gives for the ellipsoid that best fits its band."]}, "run_times": {"this_property": ["r²SCAN DFPT Γ-point phonons, permittivity and Born charges with their ground state (16 atoms, 100 k-points, further k-points of its own for the field's response): 2.5 min on 16 vCPUs (AMD EPYC).", "r²SCAN single point with band energies, 2 runs (16 atoms, 60 k-points, bands at 189 k-points): 13 to 24 s each on 16 vCPUs (Intel Xeon).", "Together these used 49 vCPU-minutes."]}}